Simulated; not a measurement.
{"formula": "Cs2SrAs2O6", "space_group": "R-3m", "property": "band gap", "method": {"name": "HSE06, without phonons or spin–orbit coupling, but for the values that name the coupling", "program": "dft", "known_error": "In our tests on crystals other than halides to which it gave 4 to 6 eV, HSE06 missed 14 measured band gaps by 0.4 eV on average, nearly always too narrow, and 28 edges of absorption by as much, either way."}, "notes": ["Coordinates of k are in the reciprocal axes of the conventional cell."], "structure": {"cell": {"a": 6.343, "c": 18.659}, "sites": [["Cs", "6c", 0, 0, 0.2283], ["Sr", "3a", 0, 0, 0], ["As", "6c", 0, 0, 0.4347], ["O", "18h", 0.1473, 0.8527, 0.5907]], "relaxed_in": "r²SCAN", "starting_structure": "a calculated one from the Alexandria database"}, "values": {"band_gap_eV": 5.06, "gap_type": "direct", "valence_top_at": "zone-boundary point k = (0, 0, 1.5)", "conduction_bottom_at": "zone-boundary point k = (0, 0, 1.5)", "least_direct_gap_eV": 5.06, "band_gap_with_spin_orbit_eV": 5.06}, "ground_state": {"method": "r²SCAN", "program": "dft", "energy_above_hull_meV_per_atom": 22, "band_gap_eV": 4.12, "magnetic_order": "none"}, "notes_on_the_results": {"notes": ["Spin–orbit coupling doesn't change the gap in r²SCAN on this structure, and so is taken not to change HSE06's.", "The remaining notes are on the crystal's structure and ground state.", "The crystal's relaxation began in space group C2/m with 11 atoms in the primitive cell, and ended within 0.03 Å of the higher symmetry of space group R-3m."]}, "run_times": {"this_property": ["HSE06 single point with band energies (11 atoms, 3×3×3 k-mesh, bands at 6 k-points): 16 s on 16 vCPUs (Intel Xeon).", "r²SCAN+SOC single point with band energies (11 atoms, 48 k-points, with a search for the band edges over many further k-points): 10 s on 16 vCPUs (Intel Xeon).", "Together these used 6.9 vCPU-minutes.", "Of these, the runs added for a study of the band edges with spin–orbit coupling (methods run: r²SCAN+SOC) used 2.7 vCPU-minutes.", "A calculation may also rest on runs that weren't added for it."]}}